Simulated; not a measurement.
{"title": "On α-PdCl₂(110), one Pd atom takes 2 acac in exchange for the surface's halide", "sort": "ligand exchange", "process": "A model of a step in thermal atomic layer etching. Materials and reagents are varied systematically, so this pair needn't be a known or workable etch.", "surface": "α-PdCl₂(110). The reacting atom is one of the top Pd atoms, chosen for its low coordination. It starts with 4 Cl as neighbours, of which no Cl is terminal.", "notation": "Each energy is that of its equation's right side less the left, so it's negative where energy is released. What isn't in square brackets is a gas. acac is acetylacetonate.", "series": [{"series": "On chlorides, heavier halides and chlorinated surfaces, a metal atom takes 2 acac in exchange for the surface's halide", "what_changes": "the surface", "here": "α-PdCl₂(110)"}, {"series": "On α-PdCl₂(110), one Pd atom takes 2 of an anionic ligand in exchange for the surface's halide", "what_changes": "the ligand", "here": "acac"}, {"series": "On α-PdCl₂(110), one Pd atom takes one acac after another", "what_changes": "their number", "here": 2}, {"series": "On chlorides, heavier halides and chlorinated surfaces, a metal atom takes as many acac as its valence", "what_changes": "the surface", "here": "α-PdCl₂(110)"}], "method": {"slab": "The slab was cut from the crystal, at r²SCAN+rVV10's lattice, as a stoichiometric and nonpolar one whose ending the learned potential PET-MAD chose. Both its sides were relaxed in r²SCAN+rVV10 before its lowest atoms were held. For this record DFT relaxed all but the 20 held atoms of the slab's 72 (Pd₂₄Cl₄₈), in a periodic cell of 13.30 by 13.30 Å at 61° (1.55 nm²) that is 30 Å high.", "dft": "Plane-wave PAW DFT in our DFT code, with a cutoff of 570 eV (around which the plane waves fade out), a 2×2 mesh of k-points shifted from Γ by 0.5 and 0.5 of a step, Gaussian smearing of 0.02 eV and a dipole correction. Each gas is one molecule in a box, at the same cutoff. Structures were converged on r²SCAN+rVV10's own forces, to 0.03 eV/Å unless a doubt says otherwise, by our optimiser, in which a learned potential only chooses the next point. Each energy is then a single point with a search for lower electronic states, magnetic ones included. The values in HSE06-D3(BJ), rev-vdW-DF2 and RPBE are such single points on r²SCAN+rVV10's structures, and not those methods' own minima or saddles. RPBE has no dispersion term, so can put a state that dispersion binds, as it does a large adsorbed molecule, far too high.", "search": "Each changed surface was searched with the potential PET-MAD-S 1.6, learned from r²SCAN without spin, with D3(BJ) added, in 192 to 624 relaxations from random starts, short hot dynamics, ligands placed anew and hops of anions. Only forms in which every ligand is whole and bonded to the reacting atom, and no other metal atom has moved by over 1.6 Å, were counted. Those counts include a deeper search, from new starts and with more moves of anions, for the surface with 2 acac on its Pd atom and 2 Cl fewer and the surface without its Pd atom and 2 Cl. The vacancy was also searched without the limit on moves. More starts were then made from these states' forms and their relatives' (with other ligands, or more or fewer, on this slab or a like one), and most were first relaxed and ranked with a second learned potential. Such a start led DFT to the given form of [the surface with 1 acac on its Pd atom and 1 Cl fewer]. This record's counts and times leave out that ranking, and the starts that weren't kept. Molecules' shapes and spins were searched with the learned potential OrbMol-v2. DFT relaxed the lowest one or few of each, and its own lowest is given. A lower form may exist.", "crystal": "The bulk crystal is PdCl₂ in the space group Pnnm, relaxed in r²SCAN+rVV10, with a 6×2×6 mesh of k-points."}, "known_errors": ["This sort missed our check against the temperatures at which chlorosilanes and TiCl₄ begin to etch fluoride powders, which tests only an order. Over 17 cases, the energy of an atom's whole removal from one flat face in r²SCAN+rVV10 put 28 of 38 like pairs (74%) in the measured order, where the mark was 75% and chance gives 50%. Those cases rest on seven slabs, and no other ligand or sort of surface was tested.", "A search with twice the effort and another seed led DFT to a form of one of the changed surfaces over 0.1 eV lower in 11 of 46 repeated cases (by up to 1.33 eV). Those repeats were made without any deeper search. On halides, slabs with 1.5 to 2.1 times the atoms changed 12 cases' energies by 0.076 eV on average (2.1% of their mean size), and by at most 0.22. VASP, on the same structures and where it found the same total moments, changed 26 cases' energies by 0.035 eV on average (1.3% of their mean size), and by at most 0.18. A finer k-mesh changed 24 cases' energies by 0.007 eV on average (0.2% of their mean size), and by at most 0.08.", "With two or more ligands on the atom, one search alone can miss a far lower form. ", "Molecules and crystals passed our check of the changes between like cases, against measured or tabulated enthalpies, which include the vibrations that these energies lack. r²SCAN+rVV10's mean errors, with their shares of the enthalpies' mean size, were 0.17 eV (5%) for 19 sublimations of halides, 0.10 eV (9%) for 13 gaseous dimers and adducts, 0.31 eV (33%) for 9 gas reactions that each exchange two to four F for Cl (half of it from InF₃ alone) and 0.33 eV (35%) for 4 reactions that form gaseous acetylacetonates. In the first two groups its values mostly lie above the enthalpies. On r²SCAN+rVV10's structures the four shares were 4, 8, 50 and 52% in HSE06-D3(BJ); 11, 10, 39 and 46% in rev-vdW-DF2; 43, 42, 41 and 53% in RPBE; 4, 5, 35 and 24% in ωB97M-V.", "Energies are electronic ones, extrapolated to no smearing, with no zero-point, thermal or entropy terms and no spin–orbit coupling. They hold for this slab and coverage, and the slab's size wasn't varied for this case.", "These are differences between minima. No barrier was calculated, nor any decomposition of the ligands, and each gas is the one written molecule, though some would condense or form larger ones."], "values": [{"quantity": "energy to take up the last ligand from its acid", "definition": "[the surface with 1 acac on its Pd atom and 1 Cl fewer] + Hacac → [the surface with 2 acac on its Pd atom and 2 Cl fewer] + HCl", "eV": {"r²SCAN+rVV10": 0.35, "HSE06-D3(BJ)": 0.62, "rev-vdW-DF2": 0.41, "RPBE": 1.59}, "agreement": "The 3 methods with dispersion agree on the sign, and span 0.27 eV, or 77% of r²SCAN+rVV10's value. RPBE, without dispersion, has the same sign as r²SCAN+rVV10."}, {"quantity": "energy for the atom to leave with its ligands", "definition": "[the surface with 2 acac on its Pd atom and 2 Cl fewer] → [the surface without its Pd atom and 2 Cl] + Pd(acac)₂", "eV": {"r²SCAN+rVV10": 2.59, "HSE06-D3(BJ)": 2.72, "rev-vdW-DF2": 2.05, "RPBE": -0.8}, "agreement": "The 3 methods with dispersion agree on the sign, and span 0.67 eV, or 26% of r²SCAN+rVV10's value. RPBE, without dispersion, has the opposite sign to r²SCAN+rVV10."}, {"quantity": "energy for the atom to leave as its plain halide", "definition": "[the starting surface] → [the surface without its Pd atom and 2 Cl] + PdCl₂", "eV": {"r²SCAN+rVV10": 5.25, "HSE06-D3(BJ)": 5.58, "rev-vdW-DF2": 4.62, "RPBE": 2.37}, "agreement": "The 3 methods with dispersion agree on the sign, and span 0.96 eV, or 18% of r²SCAN+rVV10's value. RPBE, without dispersion, has the same sign as r²SCAN+rVV10."}, {"quantity": "energy of the whole removal from this site", "definition": "[the starting surface] + 2 Hacac → [the surface without its Pd atom and 2 Cl] + Pd(acac)₂ + 2 HCl", "eV": {"r²SCAN+rVV10": 3.82, "HSE06-D3(BJ)": 4.39, "rev-vdW-DF2": 3.31, "RPBE": 1.53}, "agreement": "The 3 methods with dispersion agree on the sign, and span 1.08 eV, or 28% of r²SCAN+rVV10's value. RPBE, without dispersion, has the same sign as r²SCAN+rVV10."}, {"quantity": "energy of the vacancy's healing", "definition": "[the surface without its Pd atom and 2 Cl] → [the surface without its Pd atom and 2 Cl, with its other metal atoms free to change sites]", "eV": {"r²SCAN+rVV10": -1.26, "HSE06-D3(BJ)": -1.17, "rev-vdW-DF2": -1.23, "RPBE": -1.37}, "agreement": "The 3 methods with dispersion agree on the sign, and span 0.09 eV, or 7% of r²SCAN+rVV10's value. RPBE, without dispersion, has the same sign as r²SCAN+rVV10."}, {"quantity": "energy of the whole removal from the bulk crystal", "definition": "[one Pd atom's share of the bulk crystal] + 2 Hacac → Pd(acac)₂ + 2 HCl", "eV": {"r²SCAN+rVV10": 1.53, "HSE06-D3(BJ)": 1.85, "rev-vdW-DF2": 1.38, "RPBE": 0.63}, "agreement": "The 3 methods with dispersion agree on the sign, and span 0.47 eV, or 31% of r²SCAN+rVV10's value. RPBE, without dispersion, has the same sign as r²SCAN+rVV10."}], "notes": ["In the search for the surface with 1 acac on its Pd atom and 1 Cl fewer, the learned potential met a form 0.27 eV below the given one, in which a ligand was no longer bonded to the reacting atom, and which DFT didn't calculate. That form was passed over, so the state may be metastable.", "In the search for the surface with 2 acac on its Pd atom and 2 Cl fewer, the learned potential met a form 0.28 eV below its own lowest, in which a ligand was no longer bonded to the reacting atom, and which DFT didn't calculate. That form was passed over, so the state may be metastable.", "For PdCl₂, a form whose total moment is 2 μB smaller lies only 0.21 eV higher in r²SCAN+rVV10. The other methods didn't calculate it.", "The energies of leaving and removal are to the vacancy at the atom's own site. Adding the energy of healing gives them once its neighbours have moved."], "states": {"about": "All of these are r²SCAN+rVV10's, unless a key names another method. An atom's number is its place in the cell, and a bonded neighbour is any atom within about 1.3 times the sum of the covalent radii. Atoms' moments are Hirshfeld's. A slab's gap and edges are those of the whole thin slab at its k-points, surface states and underside included, so they aren't the material's own. Those points omit Γ, so they can overstate even the slab's gap, and serve only to compare states. Where a molecule has no bound empty level, its LUMO is a state of its box. The dipole is the whole cell's, and is positive where its positive end is on top. Numbers differ from state to state. Positions are those of the reacting atom, its ligands and their bonded neighbours, or of the atoms around a vacancy, with the vacuum along +z.", "each": [{"state": "the starting surface", "formula": "Pd₂₄Cl₄₈", "bonded_neighbours_Å": {"Pd15": "Cl58 2.31, Cl59 2.31, Cl60 2.31, Cl69 2.31"}, "bonds_that_tie_it_to_the_surface_Å": {"Pd15": [2.31, 2.31, 2.31, 2.31]}, "bader_charges_e": {"Pd15": 0.69}, "gap_eV": {"r²SCAN+rVV10": 1.17, "HSE06-D3(BJ)": 2.55}, "band_edges_from_the_vacuum_eV": {"r²SCAN+rVV10": {"highest_filled": -6.67, "lowest_empty": -5.5}, "HSE06-D3(BJ)": {"highest_filled": -7.51, "lowest_empty": -4.96}}, "dipole_e_Å": 0.0, "positions_Å": "Pd15 13.48 4.01 14.07; Cl58 12.97 1.76 14.23; Cl59 11.26 4.66 14.22; Cl60 13.98 6.27 14.00; Cl69 15.70 3.36 14.00"}, {"state": "the surface with 1 acac on its Pd atom and 1 Cl fewer", "formula": "Pd₂₄C₅H₇O₂Cl₄₇", "other_starts_relaxed_by_dft_lie_higher_by_eV": [0.15, 0.17, 0.41, 0.42], "bonded_neighbours_Å": {"Pd15": "O72 1.99, Cl59 2.32, Cl68 2.32, Cl58 2.32"}, "bonds_that_tie_it_to_the_surface_Å": {"Pd15": [2.32, 2.32, 2.32]}, "ligands'_bonds_to_metal_atoms_Å": ["acac: O72–Pd15 1.99, C75–Pd22 2.07"], "rise_from_its_starting_place_Å": 0.05, "bader_charges_e": {"Pd15": 0.81, "O72": -1.1, "O78": -1.18, "sum over the ligands": -0.15}, "gap_eV": {"r²SCAN+rVV10": 1.0, "HSE06-D3(BJ)": 2.44}, "dipole_e_Å": 0.37}, {"state": "the surface with 2 acac on its Pd atom and 2 Cl fewer", "formula": "Pd₂₄C₁₀H₁₄O₄Cl₄₆", "other_starts_relaxed_by_dft_lie_higher_by_eV": [0.0, 0.59, 0.62, 0.69], "bonded_neighbours_Å": {"Pd15": "O91 1.96, O71 1.98, O85 2.06, Cl58 2.31"}, "bonds_that_tie_it_to_the_surface_Å": {"Pd15": [2.31]}, "ligands'_bonds_to_metal_atoms_Å": ["acac: O71–Pd15 1.98, O77–Pd22 2.05", "acac: O85–Pd15 2.06, C88–Pd22 2.13, O91–Pd15 1.96"], "rise_from_its_starting_place_Å": 1.52, "bader_charges_e": {"Pd15": 0.97, "O71": -1.11, "O77": -1.12, "O85": -1.12, "O91": -1.1, "sum over the ligands": -0.63}, "gap_eV": {"r²SCAN+rVV10": 0.77, "HSE06-D3(BJ)": 2.04}, "band_edges_from_the_vacuum_eV": {"r²SCAN+rVV10": {"highest_filled": -5.15, "lowest_empty": -4.38}, "HSE06-D3(BJ)": {"highest_filled": -5.89, "lowest_empty": -3.85}}, "dipole_e_Å": 1.02, "positions_Å": "Pd15 14.53 4.69 15.59; Pd22 15.84 1.12 15.16; Cl58 14.05 6.13 13.85; O71 15.65 6.03 16.51; C72 16.79 5.77 17.01; C73 17.32 6.90 17.85; C74 17.57 4.59 16.98; C75 17.40 3.32 16.41; C76 18.38 2.25 16.80; O77 16.49 3.02 15.55; H78 18.41 6.86 17.94; H79 17.02 7.85 17.41; H80 16.87 6.83 18.84; H81 18.48 4.68 17.55; H82 19.07 2.58 17.57; H83 17.83 1.37 17.16; H84 18.94 1.92 15.93; O85 14.56 3.58 17.32; C86 14.37 2.35 17.32; C87 14.52 1.63 18.63; C88 14.01 1.57 16.16; C89 13.45 2.13 14.95; C90 12.71 1.26 14.01; O91 13.53 3.33 14.59; H92 13.53 1.52 19.08; H93 14.93 0.62 18.48; H94 15.15 2.20 19.30; H95 13.63 0.58 16.40; H96 11.72 1.70 13.87; H97 13.21 1.29 13.04; H98 12.62 0.24 14.35"}, {"state": "Hacac", "formula": "C₅H₈O₂", "bonded_neighbours_Å": {"H1": "O8 1.03"}, "bader_charges_e": {"H1": 0.65, "O8": -1.2}}, {"state": "HCl", "formula": "HCl", "bonded_neighbours_Å": {"H1": "Cl2 1.28"}, "bader_charges_e": {"H1": 0.29, "Cl2": -0.29}}, {"state": "the surface without its Pd atom and 2 Cl", "formula": "Pd₂₃Cl₄₆", "other_starts_relaxed_by_dft_lie_higher_by_eV": [0.06, 0.14, 0.23, 0.41], "bonded_neighbours_Å": {"Cl57": "Pd16 2.24", "Cl66": "Pd21 2.24", "Pd16": "Cl57 2.24, Cl60 2.31, Cl59 2.38, Cl41 2.42", "Pd21": "Cl66 2.24, Cl65 2.31, Cl62 2.38, Cl40 2.42"}, "gap_eV": {"r²SCAN+rVV10": 0.56, "HSE06-D3(BJ)": 1.68}, "dipole_e_Å": -0.51, "positions_Å": "Pd16 12.09 7.14 13.87; Pd21 15.55 1.28 13.87; Cl57 14.22 6.67 14.40; Cl66 16.16 3.37 14.40"}, {"state": "Pd(acac)₂", "formula": "PdC₁₀H₁₄O₄", "other_starts_relaxed_by_dft_lie_higher_by_eV": [0.0], "bonded_neighbours_Å": {"Pd1": "O2 1.98, O8 1.98, O22 1.98, O16 1.98"}, "bader_charges_e": {"Pd1": 0.98, "O2": -1.12, "O8": -1.12, "O16": -1.12, "O22": -1.12}, "homo_lumo_gap_eV": {"r²SCAN+rVV10": 3.01, "HSE06-D3(BJ)": 4.25}, "positions_Å": "Pd1 9.51 10.01 10.49; O2 8.79 10.34 8.68; C3 7.95 11.27 8.42; C4 7.54 11.34 6.98; C5 7.41 12.17 9.34; C6 7.69 12.23 10.71; C7 7.02 13.27 11.56; O8 8.49 11.47 11.35; H9 6.84 12.15 6.79; H10 7.09 10.39 6.69; H11 8.43 11.47 6.36; H12 6.71 12.90 8.95; H13 6.45 12.78 12.35; H14 6.36 13.91 10.98; H15 7.78 13.88 12.05; O16 10.53 8.54 9.63; C17 11.31 7.78 10.28; C18 11.98 6.73 9.43; C19 11.59 7.84 11.65; C20 11.06 8.75 12.56; C21 11.47 8.67 14.01; O22 10.22 9.67 12.31; H23 12.64 6.09 10.01; H24 12.55 7.23 8.64; H25 11.22 6.13 8.94; H26 12.29 7.11 12.04; H27 11.92 9.62 14.30; H28 12.16 7.86 14.20; H29 10.58 8.54 14.63"}, {"state": "PdCl₂", "formula": "PdCl₂", "other_starts_relaxed_by_dft_lie_higher_by_eV": [0.21], "bonded_neighbours_Å": {"Pd1": "Cl2 2.18, Cl3 2.18"}, "bader_charges_e": {"Pd1": 0.68, "Cl3": -0.34}, "moments_muB": {"molecule": 2.0, "Pd1": 1.11, "Cl2": 0.44, "Cl3": 0.44}}, {"state": "the surface without its Pd atom and 2 Cl, with its other metal atoms free to change sites", "formula": "Pd₂₃Cl₄₆", "other_starts_relaxed_by_dft_lie_higher_by_eV": [0.2], "bonded_neighbours_Å": {"Pd7": "Cl54 2.34, Cl42 2.34, Cl66 2.35, Cl57 2.35", "Cl66": "Pd21 2.31, Pd7 2.35", "Cl57": "Pd16 2.31, Pd7 2.35", "Pd21": "Cl66 2.31, Cl40 2.32, Cl62 2.32, Cl65 2.35", "Pd16": "Cl57 2.31, Cl41 2.32, Cl59 2.32, Cl60 2.35"}, "gap_eV": {"r²SCAN+rVV10": 1.15, "HSE06-D3(BJ)": 2.52}, "dipole_e_Å": -0.06}]}, "run_times": ["r²SCAN+rVV10 relaxation in our DFT code, with the learned potential PET-MAD choosing the steps, 19 runs (69 to 98 atoms): 73 to 465 s each on 16 vCPUs (AMD EPYC, AMD EPYC 9755, Intel Xeon).", "r²SCAN+rVV10 single point in our DFT code, with a search for lower electronic states, 19 runs (69 to 98 atoms): 281 to 1,730 s each on 16 vCPUs (AMD EPYC, AMD EPYC 9755, Intel Xeon).", "search for low forms with the learned potential PET-MAD and D3(BJ), 7 runs (69 to 98 atoms): 975 to 4,397 s each on 16 vCPUs (AMD EPYC, Intel Xeon).", "search for low forms with the learned potential PET-MAD and D3(BJ) (72 atoms): 935 s on 32 vCPUs (AMD EPYC).", "rev-vdW-DF2 single point in our DFT code, with a search for lower electronic states, 5 runs (69 to 98 atoms): 170 to 2,037 s each on 16 vCPUs (AMD EPYC, AMD EPYC 9755, Intel Xeon).", "RPBE single point in our DFT code, with a search for lower electronic states, 5 runs (69 to 98 atoms): 154 to 719 s each on 16 vCPUs (AMD EPYC, AMD EPYC 9755, Intel Xeon).", "HSE06-D3(BJ) single point in our DFT code, with a search for lower electronic states, 2 runs (69 to 72 atoms): 30 to 31 s each on one H200.", "HSE06-D3(BJ) single point in our DFT code, with a search for lower electronic states, 3 runs (69 to 98 atoms): 41 to 82 s each on one H100.", "search for a molecule's low forms with the learned potential OrbMol-v2, 4 runs (2 to 29 atoms): 9 to 398 s each on 8 vCPUs (AMD EPYC, Intel Xeon).", "r²SCAN+rVV10 relaxation of a molecule in our DFT code, with the learned potential OrbMol-v2 choosing the steps, 6 runs (2 to 29 atoms): 13 to 194 s each on 16 vCPUs (AMD EPYC).", "r²SCAN+rVV10 single point of a molecule in our DFT code, with a search for lower electronic states, 4 runs (2 to 15 atoms): 37 to 174 s each on 8 vCPUs (AMD EPYC).", "rev-vdW-DF2 single point of a molecule in our DFT code, with a search for lower electronic states, 3 runs (2 to 15 atoms): 21 to 48 s each on 8 vCPUs (AMD EPYC).", "RPBE single point of a molecule in our DFT code, with a search for lower electronic states, 3 runs (2 to 15 atoms): 9 to 41 s each on 8 vCPUs (AMD EPYC).", "HSE06-D3(BJ) single point of a molecule in our DFT code, with a search for lower electronic states, 2 runs (3 to 15 atoms): 13 to 18 s each on one H200.", "ωB97M-V single point of a molecule in our DFT code, with a search for lower electronic states, 2 runs (3 to 15 atoms): 21 to 37 s each on one H200.", "HSE06-D3(BJ) single point of a molecule in our DFT code, with a search for lower electronic states (2 atoms): 17 s on 8 vCPUs (AMD EPYC).", "ωB97M-V single point of a molecule in our DFT code, with a search for lower electronic states (2 atoms): 60 s on 8 vCPUs (AMD EPYC).", "r²SCAN+rVV10 single point of a molecule in our DFT code, with a search for lower electronic states, 2 runs (29 atoms): 167 to 214 s each on 16 vCPUs (Intel Xeon).", "rev-vdW-DF2 single point of a molecule in our DFT code, with a search for lower electronic states (29 atoms): 111 s on 16 vCPUs (Intel Xeon).", "RPBE single point of a molecule in our DFT code, with a search for lower electronic states (29 atoms): 50 s on 16 vCPUs (Intel Xeon 6975P-C).", "HSE06-D3(BJ) single point of a molecule in our DFT code, with a search for lower electronic states (29 atoms): 89 s on 16 vCPUs (AMD EPYC).", "a run of our DFT code that needed more memory (29 atoms): 125 s on 16 vCPUs (AMD EPYC).", "ωB97M-V single point of a molecule in our DFT code, with a search for lower electronic states (29 atoms): 41 s on one H100.", "r²SCAN+rVV10 single point of the bulk crystal in our DFT code, with a search for lower electronic states (6 atoms): 10 s on 16 vCPUs (AMD EPYC).", "rev-vdW-DF2 single point of the bulk crystal in our DFT code, with a search for lower electronic states (6 atoms): 7 s on 16 vCPUs (AMD EPYC).", "RPBE single point of the bulk crystal in our DFT code, with a search for lower electronic states (6 atoms): 5 s on 16 vCPUs (AMD EPYC).", "HSE06-D3(BJ) single point of the bulk crystal in our DFT code, with a search for lower electronic states (6 atoms): 12 s on one H200."]}